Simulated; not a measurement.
{"formula": "GaP", "space_group": "F-43m", "property": "the optical frequencies, with the atoms that move in each", "method": {"name": "lattice dynamics at Γ, starting from the crystal as relaxed in revPBE", "program": "our DFT code", "run_in": "revPBE", "as_run": ["Our DFT code calculated the vibrations at Γ by perturbation theory in revPBE, for the relaxed crystal."], "in_general": "The harmonic frequencies at the zone centre of the primitive cell are calculated in the ground state's own method and magnetic order, for a metal or an insulator. They leave out the longitudinal shift, anharmonicity and the rest of the zone, so they can't show that a crystal is stable. Against 15 or more crystals' measurements, r²SCAN's and HSE06's highest frequency was typically 2 or 3% off, more if soft. Our DFT code gives the force constants, or VASP the forces on displaced atoms, from which our own scripts take them. The scripts impose the crystal's symmetry and the acoustic sum rule, and find the modes."}, "notes": ["Our DFT code calculated the vibrations at Γ by perturbation theory in revPBE, for the relaxed crystal."], "values": {"lowest_optical_vibration_at_Γ_in_cm⁻¹": 339, "highest_vibration_at_Γ_without_the_longitudinal_shift_in_cm⁻¹": 339}, "structure": {"cell": {"a": 5.542}, "sites": [["Ga", "4a", 0, 0, 0], ["P", "4c", 0.25, 0.25, 0.25]], "relaxed_in": "revPBE", "starting_structure": "a measured one from the Crystallography Open Database"}, "notes_on_the_results": {"notes": ["Optical vibrations at Γ in cm⁻¹: 339 (×3). Its kinetic energy is 69% P and 31% Ga. In a polar crystal these are the transverse frequencies.", "Each element's frequency in cm⁻¹, if one of its atoms moved in every primitive cell, all in step, with the other atoms held, as a root mean square over sites and directions: Ga 188 and P 282. That leaves out the forces between an atom and its own copies, the nearest 3.9 Å away, so an atom that moved alone could be far faster. The root mean square of all the frequencies at Γ, with the three acoustic ones as zero, is 239 cm⁻¹."]}, "run_times": {"this_calculation": ["Our DFT code, revPBE DFPT Γ-point phonons with their ground state (2 atoms, 7×7×7 k-mesh): 2 s on 4 vCPUs (Intel Xeon)."]}}